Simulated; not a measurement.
{"material": "amorphous Al₀.₈Zr₀.₂O₁.₆ on Si", "family": "amorphous insulators on silicon, germanium and other cubic channels", "design": {"channel": "Si", "host": "Al", "guest": "Zr", "share": 0.2, "nitrogen": 0}, "what": "one cell of amorphous Al₀.₈Zr₀.₂O₁.₆", "formula": "Al36Zr9O72", "method": "Quenched from the melt with the learned potential PET-MAD, which also gave the vibrations, and relaxed with its cell in r²SCAN (our DFT code). The gap with vibrations is from one snapshot, so its difference from the gap at rest is noisy. A gap is at Γ. It passes over one filled level for every 20 anions, and up to as many empty ones that are spread over fewer than ten atoms. The number of empty levels that are passed over is 1 in r²SCAN, 1 in HSE06, and in dielectric-dependent PBE0 2 at rest and 0 in the snapshot. So those four gaps may not all end on the same level. With no empty level passed over in each, and the same filled ones, the gaps would be 4.13, 5.34, 7.03 and 6.78 eV. Our DFT code is version 0.2.0, and VASP is version 6.6.1, in our patched build r10. PET-MAD gives forces in two ways, as the gradient of its energy and by a quicker direct prediction, which needn't agree with it. This cell was quenched with the gradient, and the glasses in the method's own check against measurements with the direct forces. The optical permittivity is from r²SCAN in VASP.", "check_against_measurements": {"summary": "This method failed its check, against internal photoemission from one group on 12 channels and photoemission from seven groups on silicon. Between channels, a change in the insulator's conduction edge over the channel's valence edge was 0.68 eV off (root mean square), where 0.5 was allowed and predicting no change gives 0.70. A change of insulator was 0.69 eV off for electrons, against 0.64, and 0.87 for holes, against 0.92. Without silica, both were about twice as far off as predicting no change. Against internal photoemission, the conduction edges of insulators other than silica lay 0.5 eV too low on silicon, on average, and 0.5 eV too high on germanium. Barriers for holes were 0.7 eV too high on average, and Al₂O₃'s and HfO₂'s on silicon 0.9 to 2.3 eV too high. Nine of the alloy channels weren't compared, SiGe among them. The channel's gap, which the barrier for electrons subtracts, is unchecked, as are the density, the permittivity and the bonds.", "properties": {}}, "caveats": ["By our own rule, a cell is partly crystallised if its cations' strongest Bragg peak is over half a perfect crystal's. Glassy ones have 0.15 to 0.4 of it, and some lie between.", "The hybrid's gaps of these glasses can miss those of real films by about 2 eV either way. Silica's is 9.9 eV against a measured 8.9 (Afanas'ev and Stesmans, 2000)."], "quench_ps": 14.1, "partly_crystallised": false, "density_g_cm3": 3.361, "optical_permittivity_zz": 2.94, "gap_ev": {"r2scan": 4.369, "hse06": 5.517, "dielectric_dependent_pbe0": 7.489, "dielectric_dependent_pbe0_with_vibrations": 6.779}, "cations": {"Al": {"anions_around": 4.417, "median_bond_angstrom": 1.803}, "Zr": {"anions_around": 6.444, "median_bond_angstrom": 2.135}}, "largest_force_left_ev_angstrom": 0.041, "structure_from_learned_potential": {"lattice_angstrom": [[11.333, 0.0, 0.0], [0.0, 11.333, 0.0], [0.0, 0.0, 11.333]], "sites_fractional": [["O", 0.6004, 0.1345, 0.1283], ["O", 0.7875, 0.2151, 0.3215], ["O", 0.78, 0.8224, 0.4653], ["O", 0.2479, 0.5532, 0.2006], ["O", 0.6637, 0.4874, 0.9586], ["O", 0.2353, 0.799, 0.1082], ["O", 0.6321, 0.277, 0.8956], ["Al", 0.0844, 0.9092, 0.5545], ["O", 0.3186, 0.6017, 0.9984], ["O", 0.0184, 0.9487, 0.4126], ["O", 0.5244, 0.3259, 0.7146], ["O", 0.8161, 0.464, 0.2531], ["O", 0.1009, 0.6252, 0.9458], ["O", 0.2041, 0.6003, 0.4586], ["Al", 0.8638, 0.7741, 0.8643], ["O", 0.6071, 0.6467, 0.3685], ["Al", 0.7162, 0.4767, 0.1091], ["Al", 0.5667, 0.4928, 0.3573], ["O", 0.1825, 0.1321, 0.2965], ["Zr", 0.1246, 0.1422, 0.6863], ["O", 0.7647, 0.3143, 0.0948], ["Al", 0.8557, 0.3139, 0.2205], ["Zr", 0.1317, 0.4148, 0.2134], ["Al", 0.7418, 0.4216, 0.5752], ["Al", 0.3928, 0.8136, 0.1298], ["O", 0.6654, 0.9585, 0.6577], ["Al", 0.4926, 0.0716, 0.0281], ["O", 0.7228, 0.2573, 0.5868], ["O", 0.8173, 0.0522, 0.1263], ["Al", 0.0916, 0.0844, 0.4055], ["Al", 0.7967, 0.504, 0.8705], ["Al", 0.6716, 0.2657, 0.7361], ["O", 0.1769, 0.0547, 0.5366], ["O", 0.3896, 0.9492, 0.0466], ["Zr", 0.8511, 0.0375, 0.6955], ["Zr", 0.4079, 0.4937, 0.1408], ["Al", 0.6507, 0.9382, 0.821], ["O", 0.2101, 0.3578, 0.3818], ["O", 0.9442, 0.4293, 0.858], ["O", 0.2779, 0.4271, 0.8146], ["Al", 0.5595, 0.4106, 0.867], ["O", 0.9544, 0.1957, 0.714], ["Al", 0.3712, 0.5297, 0.8791], ["O", 0.7829, 0.5652, 0.5143], ["O", 0.4187, 0.2514, 0.466], ["Al", 0.2758, 0.8995, 0.7343], ["O", 0.9064, 0.8417, 0.2372], ["O", 0.9291, 0.1904, 0.9593], ["O", 0.0453, 0.5762, 0.1435], ["Al", 0.2212, 0.4538, 0.6746], ["Al", 0.0625, 0.3458, 0.4679], ["Al", 0.1208, 0.7035, 0.816], ["Al", 0.8813, 0.5121, 0.3941], ["O", 0.3973, 0.1701, 0.9597], ["O", 0.5961, 0.429, 0.4963], ["O", 0.1386, 0.2513, 0.8331], ["O", 0.9989, 0.2635, 0.1848], ["Al", 0.4727, 0.3524, 0.5691], ["O", 0.7092, 0.6532, 0.1503], ["O", 0.5726, 0.8083, 0.8143], ["Al", 0.9851, 0.2804, 0.8439], ["Al", 0.9281, 0.8095, 0.395], ["O", 0.1212, 0.3917, 0.0295], ["O", 0.3079, 0.3281, 0.1618], ["O", 0.0183, 0.9858, 0.6751], ["O", 0.6635, 0.0131, 0.3444], ["Al", 0.8361, 0.2158, 0.477], ["Al", 0.0149, 0.5017, 0.9874], ["O", 0.0191, 0.7645, 0.5195], ["O", 0.733, 0.4258, 0.7383], ["O", 0.4148, 0.4846, 0.3372], ["O", 0.1277, 0.3454, 0.6106], ["O", 0.9055, 0.6584, 0.3434], ["Zr", 0.7365, 0.1683, 0.9838], ["O", 0.9866, 0.7578, 0.7812], ["Al", 0.2952, 0.4845, 0.4334], ["O", 0.8752, 0.3763, 0.4922], ["Al", 0.7003, 0.9578, 0.4899], ["O", 0.3483, 0.4518, 0.579], ["O", 0.7519, 0.142, 0.796], ["Zr", 0.2724, 0.2865, 0.9601], ["O", 0.4619, 0.6701, 0.1436], ["O", 0.4345, 0.4118, 0.9709], ["O", 0.8056, 0.9151, 0.8297], ["Zr", 0.2124, 0.9642, 0.9865], ["O", 0.8632, 0.538, 0.0233], ["Al", 0.6143, 0.668, 0.7727], ["O", 0.5148, 0.85, 0.2327], ["O", 0.6104, 0.0262, 0.9375], ["Al", 0.7124, 0.105, 0.2341], ["O", 0.0209, 0.4478, 0.3552], ["Al", 0.0311, 0.1521, 0.075], ["O", 0.1823, 0.142, 0.0338], ["O", 0.8177, 0.0602, 0.5204], ["O", 0.4151, 0.9206, 0.6917], ["O", 0.5466, 0.8956, 0.4812], ["O", 0.2033, 0.8258, 0.6173], ["O", 0.7649, 0.6539, 0.8223], ["Al", 0.1901, 0.6473, 0.0799], ["Al", 0.6959, 0.6908, 0.4928], ["Al", 0.9067, 0.9241, 0.1081], ["Al", 0.146, 0.6874, 0.5641], ["O", 0.5054, 0.5585, 0.8059], ["Al", 0.5876, 0.7085, 0.226], ["O", 0.1653, 0.603, 0.6977], ["O", 0.0008, 0.2008, 0.4556], ["Zr", 0.335, 0.2121, 0.3173], ["O", 0.5836, 0.4595, 0.2021], ["O", 0.604, 0.7083, 0.6182], ["O", 0.4179, 0.0624, 0.2944], ["Zr", 0.8859, 0.6692, 0.1643], ["Al", 0.5371, 0.8562, 0.6353], ["O", 0.8839, 0.7955, 0.0202], ["O", 0.2162, 0.0305, 0.8048], ["Al", 0.5161, 0.9597, 0.3425], ["O", 0.2239, 0.8171, 0.8602], ["O", 0.0407, 0.9886, 0.0643]]}, "structure_after_r2scan": {"lattice_angstrom": [[11.529, 0.003, -0.063], [0.003, 11.264, -0.064], [-0.063, -0.064, 11.201]], "sites_fractional": [["O", 0.6004, 0.1368, 0.1274], ["O", 0.7892, 0.2136, 0.3194], ["O", 0.7785, 0.8234, 0.4669], ["O", 0.2479, 0.5547, 0.2017], ["O", 0.6663, 0.4871, 0.959], ["O", 0.2408, 0.8013, 0.1097], ["O", 0.6309, 0.2745, 0.8956], ["Al", 0.0831, 0.9085, 0.5547], ["O", 0.3165, 0.5987, 0.9987], ["O", 0.0148, 0.9487, 0.4138], ["O", 0.5256, 0.3262, 0.714], ["O", 0.8171, 0.4633, 0.2529], ["O", 0.1019, 0.6247, 0.9471], ["O", 0.2092, 0.6045, 0.4552], ["Al", 0.8647, 0.7725, 0.8629], ["O", 0.6066, 0.6485, 0.3672], ["Al", 0.7146, 0.4767, 0.112], ["Al", 0.5648, 0.4949, 0.3584], ["O", 0.1809, 0.1298, 0.2973], ["Zr", 0.1236, 0.1402, 0.6889], ["O", 0.7659, 0.3147, 0.0936], ["Al", 0.8571, 0.3128, 0.2201], ["Zr", 0.1293, 0.4198, 0.2147], ["Al", 0.7396, 0.4206, 0.5738], ["Al", 0.3964, 0.8149, 0.1265], ["O", 0.6644, 0.9594, 0.6579], ["Al", 0.4946, 0.0733, 0.0245], ["O", 0.7206, 0.256, 0.5837], ["O", 0.8124, 0.0488, 0.1253], ["Al", 0.089, 0.0831, 0.4047], ["Al", 0.7965, 0.5033, 0.8708], ["Al", 0.6712, 0.2648, 0.7347], ["O", 0.1743, 0.0536, 0.5368], ["O", 0.3923, 0.9491, 0.0408], ["Zr", 0.8542, 0.0375, 0.6963], ["Zr", 0.4067, 0.4945, 0.1422], ["Al", 0.6553, 0.9373, 0.8203], ["O", 0.2098, 0.3593, 0.3807], ["O", 0.943, 0.4296, 0.8568], ["O", 0.2808, 0.4246, 0.8153], ["Al", 0.5607, 0.4096, 0.869], ["O", 0.9557, 0.1952, 0.7138], ["Al", 0.3743, 0.5289, 0.8789], ["O", 0.7804, 0.5653, 0.5148], ["O", 0.4185, 0.2522, 0.4628], ["Al", 0.2765, 0.8969, 0.7348], ["O", 0.9039, 0.8426, 0.2386], ["O", 0.9311, 0.1893, 0.9609], ["O", 0.0453, 0.5788, 0.1467], ["Al", 0.2222, 0.4522, 0.6751], ["Al", 0.066, 0.3439, 0.4668], ["Al", 0.1193, 0.7024, 0.8162], ["Al", 0.8803, 0.5118, 0.397], ["O", 0.3961, 0.1709, 0.9594], ["O", 0.5936, 0.4304, 0.4974], ["O", 0.1367, 0.2515, 0.836], ["O", 0.9994, 0.2647, 0.1876], ["Al", 0.4722, 0.3537, 0.5689], ["O", 0.7101, 0.6521, 0.1495], ["O", 0.5752, 0.8094, 0.8146], ["Al", 0.9854, 0.2807, 0.846], ["Al", 0.9246, 0.8101, 0.397], ["O", 0.1169, 0.3914, 0.0306], ["O", 0.3059, 0.3289, 0.1598], ["O", 0.0186, 0.9843, 0.6777], ["O", 0.6597, 0.0174, 0.3462], ["Al", 0.8365, 0.2155, 0.4768], ["Al", 0.0139, 0.5034, 0.9877], ["O", 0.0191, 0.7628, 0.5187], ["O", 0.7329, 0.4246, 0.7381], ["O", 0.415, 0.4867, 0.3382], ["O", 0.1297, 0.3432, 0.6107], ["O", 0.9018, 0.6584, 0.3451], ["Zr", 0.7385, 0.1681, 0.9828], ["O", 0.9858, 0.7539, 0.7813], ["Al", 0.2963, 0.4861, 0.4326], ["O", 0.8706, 0.3756, 0.4918], ["Al", 0.6983, 0.9593, 0.4911], ["O", 0.3473, 0.4512, 0.5798], ["O", 0.7564, 0.1444, 0.7956], ["Zr", 0.2727, 0.2869, 0.9624], ["O", 0.4644, 0.6703, 0.1399], ["O", 0.4378, 0.4129, 0.9723], ["O", 0.8077, 0.9152, 0.8302], ["Zr", 0.2146, 0.9649, 0.9891], ["O", 0.8648, 0.5392, 0.0228], ["Al", 0.615, 0.6673, 0.7734], ["O", 0.519, 0.8522, 0.228], ["O", 0.6111, 0.0286, 0.9339], ["Al", 0.7102, 0.1047, 0.2334], ["O", 0.0207, 0.4507, 0.3608], ["Al", 0.0348, 0.1534, 0.0763], ["O", 0.1833, 0.1419, 0.036], ["O", 0.8178, 0.0597, 0.5213], ["O", 0.4126, 0.914, 0.6887], ["O", 0.5469, 0.8958, 0.4802], ["O", 0.2009, 0.8255, 0.6167], ["O", 0.7645, 0.6541, 0.8219], ["Al", 0.192, 0.6489, 0.0809], ["Al", 0.6957, 0.6917, 0.4929], ["Al", 0.9077, 0.9253, 0.1089], ["Al", 0.1454, 0.6866, 0.5618], ["O", 0.5064, 0.5591, 0.8075], ["Al", 0.5896, 0.7092, 0.2227], ["O", 0.1636, 0.601, 0.6963], ["O", 0.9997, 0.2011, 0.4542], ["Zr", 0.3317, 0.2099, 0.3149], ["O", 0.5824, 0.4602, 0.2026], ["O", 0.6038, 0.7075, 0.6175], ["O", 0.4148, 0.06, 0.2909], ["Zr", 0.885, 0.6693, 0.1646], ["Al", 0.5365, 0.8556, 0.6352], ["O", 0.8857, 0.7949, 0.02], ["O", 0.2186, 0.0294, 0.806], ["Al", 0.5157, 0.9614, 0.3415], ["O", 0.2227, 0.8152, 0.86], ["O", 0.0404, 0.9898, 0.0682]]}, "run_times": ["r²SCAN and HSE06 on the channel's crystal in our DFT code (8 atoms): 26 s on 16 vCPUs (Intel Xeon).", "melt and quench of the insulator on the channel with PET-MAD, 10 runs (234 atoms): 627 to 1,438 s each on 16 vCPUs (AMD EPYC, Intel Xeon).", "r²SCAN relaxation of the stack in our DFT code, 10 runs (234 atoms): 113 to 273 s each on 16 vCPUs (AMD EPYC, Intel Xeon).", "melt, quench and vibrations of the glass with PET-MAD, on its energy's gradient, 6 runs (117 atoms): 4,792 to 5,523 s each on 4 vCPUs (AMD EPYC).", "r²SCAN relaxation of the glass in our DFT code, 6 runs (117 atoms): 91 to 323 s each on 16 vCPUs (AMD EPYC, Intel Xeon).", "levels of the glass in our DFT code, once with HSE06 and twice with dielectric-dependent PBE0, 6 runs (117 atoms): 148 to 467 s each on 16 vCPUs (AMD EPYC, Intel Xeon)."]}